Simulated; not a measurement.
{"formula": "InMoO4", "space_group": "C2/c", "property": "phonon spectrum", "method": {"name": "harmonic phonons by finite displacements in r²SCAN+U", "program": "The DFT code for the forces and phonopy 4.13 for the interpolation, with our own scripts for the force constants and sums", "known_error": "In our tests of r²SCAN on magnetic insulators, mostly with a U, the highest optical frequency at Γ, without any longitudinal shift, was typically 1% from the measured one and at worst 35% (17 crystals), and the entropy, which lacks the spins' part, up to 22% too low (4)."}, "notes": ["The force constants are from frozen waves at 6 distinct wavevectors, on a superlattice that is at least 9 Å across.", "The LO–TO splitting is from Born charges and ε∞ found by perturbation theory with PBEsol+U, on the crystal as relaxed in PBEsol+U, with a U of 4.38 eV on Mo, so the longitudinal modes and the highest frequency are less sure than the rest.", "The optical frequencies at Γ are without the shift of the longitudinal modes.", "On a superlattice under 10 Å across the displacements may be off by 5% or more, since it has few of the long waves on which they rest.", "The sums over the modes are given whether or not the crystal survives to each temperature, and leave out anharmonicity, thermal expansion and the spins' part.", "An instability between the calculated wavevectors could be missed, as could a weak one to a uniform strain.", "The Debye temperature is that of a Debye spectrum with the same mean frequency, and can lie far from the usual one, which rests on the sound waves.", "The dispersion's lines are in the reciprocal axes of the conventional cell, and run from Γ up to the wave that doubles the primitive cell. A point with * is interpolated, which is least sure for the lowest branches, and can make a real mode imaginary. At ζ = 0 the longitudinal modes have their shift for that direction. On a superlattice under 10 Å across, a low mode with * can be off by half or more, as one was in our test of HfVGe.", "Wavevectors q are in the reciprocal axes of the conventional cell. After ≡ comes the shortest equivalent one.", "The remaining notes are on the crystal's structure and ground state.", "The gap in r²SCAN+U may be too narrow, but a U on Mo or W can also open a gap in a crystal that is really a metal.", "r²SCAN+U can choose the wrong magnetic order, or give one to a crystal that really has none.", "A U can give moments to a compound with one d electron that really has none, as it does the metal SrVO₃, and VO₂, whose ions really pair."], "caution": "The crystal's structure or ground state is in some doubt; see the notes after the results.", "values": {"has_imaginary_modes": false, "highest_frequency_cm-1": 819, "optical_frequencies_at_gamma_cm-1": [111, 117, 124, 137, 142, 185, 209, 212, 217, 229, 230, 259, 262, 276, 294, 355, 372, 377, 388, 410, 416, 434, 466, 467, 521, 541, 584, 641, 660, 670, 712, 761, 784], "highest_longitudinal_frequency_at_gamma_cm-1": 789, "frequencies_at_zone_boundary_cm-1": {"q = (1, 0, 0) ≡ (0, 1, 0)": [45, 69, 84, 106, 110, 114, 136, 144, 177, 178, 193, 216, 232, 241, 249, 252, 299, 321, 340, 346, 398, 405, 435, 436, 468, 479, 504, 510, 539, 607, 679, 695, 702, 705, 771, 787], "q = (1/2, 1/2, 0)": [67, 95, 98, 111, 122, 148, 180, 181, 189, 194, 203, 215, 231, 231, 265, 281, 292, 322, 325, 339, 378, 386, 414, 416, 454, 476, 483, 494, 574, 620, 635, 661, 706, 743, 772, 780], "q = (1/2, 1/2, 1/2)": [73, 92, 100, 124, 136, 140, 149, 150, 177, 202, 226, 228, 238, 252, 255, 278, 305, 336, 337, 343, 355, 381, 392, 447, 460, 473, 489, 494, 574, 598, 606, 658, 695, 755, 780, 819], "q = (1, 0, 1/2)": [89, 89, 108, 108, 129, 129, 153, 153, 203, 203, 233, 233, 249, 249, 285, 285, 330, 330, 336, 336, 394, 394, 412, 412, 450, 450, 495, 495, 586, 586, 627, 627, 722, 722, 792, 792], "q = (0, 0, 1/2)": [96, 96, 103, 103, 122, 122, 148, 148, 204, 204, 222, 222, 260, 260, 307, 307, 325, 325, 345, 345, 357, 357, 423, 423, 459, 459, 480, 480, 583, 583, 643, 643, 731, 731, 778, 778]}, "dispersion_cm-1": {"(ζ, 0, 0)": {"ζ = 0": [0, 0, 0, 111, 117, 124, 142, 176, 207, 210, 212, 217, 229, 230, 259, 262, 276, 294, 355, 372, 388, 405, 412, 416, 434, 466, 467, 521, 584, 603, 660, 670, 712, 731, 761, 784], "ζ = 1/2*": [70, 71, 105, 118, 127, 161, 173, 180, 185, 195, 208, 215, 222, 249, 250, 266, 297, 319, 327, 361, 368, 380, 409, 442, 443, 465, 483, 498, 578, 613, 641, 658, 718, 731, 776, 779], "ζ = 1": [45, 69, 84, 106, 110, 114, 136, 144, 177, 178, 193, 216, 232, 241, 249, 252, 299, 321, 340, 346, 398, 405, 435, 436, 468, 479, 504, 510, 539, 607, 679, 695, 702, 705, 771, 787]}, "(0, ζ, 0)": {"ζ = 0": [0, 0, 0, 111, 117, 132, 137, 142, 185, 209, 212, 217, 229, 244, 259, 262, 294, 334, 355, 372, 377, 388, 410, 416, 466, 467, 503, 529, 541, 641, 660, 670, 688, 712, 773, 784], "ζ = 1/2*": [25, 44, 67, 107, 113, 128, 133, 138, 181, 189, 205, 218, 228, 250, 257, 260, 291, 330, 341, 353, 385, 405, 411, 450, 457, 472, 503, 521, 540, 619, 674, 683, 691, 711, 773, 785], "ζ = 1": [45, 69, 84, 106, 110, 114, 136, 144, 177, 178, 193, 216, 232, 241, 249, 252, 299, 321, 340, 346, 398, 405, 435, 436, 468, 479, 504, 510, 539, 607, 679, 695, 702, 705, 771, 787]}, "(0, 0, ζ)": {"ζ = 0": [0, 0, 0, 111, 117, 124, 141, 142, 209, 212, 217, 227, 229, 230, 259, 276, 281, 294, 355, 372, 380, 388, 416, 423, 434, 466, 467, 521, 584, 630, 660, 670, 712, 749, 761, 784], "ζ = 1/4*": [62, 71, 108, 113, 122, 127, 151, 161, 187, 187, 212, 231, 244, 260, 263, 295, 301, 311, 348, 352, 366, 396, 402, 430, 440, 467, 469, 497, 585, 629, 633, 660, 711, 746, 771, 785], "ζ = 1/2": [96, 96, 103, 103, 122, 122, 148, 148, 204, 204, 222, 222, 260, 260, 307, 307, 325, 325, 345, 345, 357, 357, 423, 423, 459, 459, 480, 480, 583, 583, 643, 643, 731, 731, 778, 778]}}, "density_of_states": {"bin_width_cm-1": 50, "percent_of_modes": [1, 6, 12, 8, 11, 8, 9, 7, 6, 9, 1, 4, 5, 4, 3, 6, 1]}, "mean_frequency_cm-1": 364, "mean_frequency_by_element_cm-1": {"In": 152, "Mo": 257, "O": 443}, "debye_temperature_of_the_mean_frequency_K": 698, "widest_gap_cm-1": 10, "branch_groups": [{"branches": 28, "range_cm-1": [0, 529], "kinetic_energy_percent": {"O": 60, "In": 21, "Mo": 19}}, {"branches": 8, "range_cm-1": [539, 819], "kinetic_energy_percent": {"O": 91}}], "zero_point_energy_meV_per_atom": 67.6, "vibrational_free_energy_meV_per_atom": {"50 K": 67, "100 K": 66, "200 K": 57, "298 K": 41, "600 K": -45, "1000 K": -215}, "vibrational_entropy_J_per_K_mol_atoms": {"50 K": 1.2, "100 K": 4.8, "200 K": 12.6, "298 K": 19.4, "600 K": 34.3, "1000 K": 46.4}, "isochoric_heat_capacity_J_per_K_mol_atoms": {"50 K": 2.8, "100 K": 7.8, "200 K": 15.0, "298 K": 18.9, "600 K": 23.0, "1000 K": 24.2}, "isochoric_specific_heat_at_298_K_J_per_g_K": 0.413, "mean_on_site_force_constant_N_per_m": {"In": 205, "Mo": 546, "O": 219}, "rms_displacement_along_one_axis_at_298_K_Å": {"In": 0.073, "Mo": 0.063, "O": 0.083}, "rms_displacement_along_one_axis_at_0_K_Å": {"In": 0.035, "Mo": 0.032, "O": 0.056}, "rms_displacement_by_axis_at_298_K_Å": {"In": {"a": 0.073, "b": 0.081, "c": 0.072}, "Mo": {"a": 0.06, "b": 0.069, "c": 0.056}, "O": {"a": 0.085, "b": 0.083, "c": 0.082}}}, "structure": {"cell": {"a": 6.893, "b": 10.992, "c": 4.949, "beta": 132.54}, "sites": [["In", "4e", 0, 0.1381, 0.25], ["Mo", "4e", 0, 0.6011, 0.25], ["O", "8f", 0.1663, 0.2959, 0.6614], ["O", "8f", 0.2427, 0.4642, 0.2308]], "relaxed_in": "r²SCAN+U (U = 2.7 eV on Mo)", "starting_structure": "a calculated one from the Alexandria database"}, "ground_state": {"method": "r²SCAN+U", "program": "dft", "energy_above_hull_meV_per_atom": 42, "magnetic_order": "antiferromagnetic"}, "notes_on_the_results": {"notes": ["The zone's boundary is listed only where a wave doubles the cell. The softest mode there has 59% of its kinetic energy on In, 23% on Mo and 18% on O, and moves the atoms mostly along a.", "The forces are those of its calculated antiferromagnetic order at 0 K.", "The remaining notes are on the crystal's structure and ground state.", "Another structure of this formula, one from Alexandria in space group Cmmm, lies 33 meV per atom below the crystal.", "A U works against bonds between atoms of Mo or W, and favours moments in their place. In this crystal, atoms of Mo or W have moments, and their polyhedra share edges or faces. Not all such neighbours really bond. But if these do, their moments, their couplings and the gap may be false, and a form with shorter bonds may be more stable. An oxide may also seem much more stable than it is: of 36 with such moments, the U lowered the energy above the hull in 28, and by over 100 meV per atom in 11."]}, "run_times": {"this_property": ["r²SCAN+U single point, 85 runs (spin-polarised): from 14 s (24 atoms, 96 k-points) to 2.4 min (48 atoms, 48 k-points) on 16 vCPUs, summing to 64 min.", "PBEsol+U single point, 4 runs (24 atoms, spin-polarised): from 21 s (18 k-points, light settings) to 41 s (48 k-points) on 4 vCPUs (Intel Xeon), summing to 1.8 min.", "PBEsol+U single point (24 atoms, 144 k-points, spin-polarised): 19 s on 16 vCPUs (Intel Xeon).", "PBEsol+U search for the lowest filling of the orbitals, 2 runs (24 atoms, 12 k-points, spin-polarised, light settings): 20 s to 2.9 min each on 4 vCPUs (Intel Xeon).", "PBEsol+U relaxation (24 atoms, 48 k-points, spin-polarised, 7 steps): 14 s on 16 vCPUs (AMD EPYC).", "PBEsol+U single point with band energies, 3 runs (24 atoms, 144 k-points, spin-polarised): from 10 s (bands at 10 k-points) to 19 s (bands at 109 k-points) on 16 vCPUs (AMD EPYC), summing to 46 s.", "PBEsol+U DFPT permittivity and Born charges with their ground state (24 atoms, 60 k-points, further k-points of its own for the field's response, spin-polarised): 67 s on 16 vCPUs (Intel Xeon).", "phonopy, phonon spectrum and thermal properties from given force constants (12 atoms): 7 s on 4 vCPUs (AMD EPYC).", "phonopy, phonon density of states from given force constants (12 atoms): 4 s on 4 vCPUs (AMD EPYC).", "phonopy, phonon dispersion from given force constants (12 atoms): 2 s on 4 vCPUs (AMD EPYC).", "Together these used 18 vCPU-hours."]}}